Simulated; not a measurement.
{"conductor": "CuAl2 (θ phase)", "grain_boundary": "asymmetric 31° boundary (-5 -3 4)/(-3 2 1)", "guest": "N", "series": ["3.63 guests per nm² at the asymmetric 31° boundary (-5 -3 4)/(-3 2 1) of CuAl2 (θ phase)"], "method_of_the_energies": "Plane-wave PAW DFT in our DFT code, at 0 K, without vibrations or spin–orbit coupling. The periodic cell has 242 atoms, and two boundaries about 16 Å apart, which an inversion makes alike. r²SCAN relaxed its atoms (to 0.015 eV/Å, on a coarser mesh, and without the program's test for saddles) and its third vector. The energies are single points on a mesh of 18 k-points in the whole zone, in a single layer along the normal, with a Gaussian smearing of 0.15 eV extrapolated to none, and with the search for lower electronic states on. Those in PBEsol and RPBE are on r²SCAN's structures, scaled evenly to each method's own bulk volume. The plane waves fade out smoothly around 540 eV in r²SCAN, 510 eV in PBEsol and 510 eV in RPBE. The segregation energy is the mean cost of moving a guest to the boundary from the perfect crystal, so a negative one favours the boundary. In the perfect crystal the guest is taken as an added atom, and has the lowest of 2 forms that r²SCAN relaxed, in holes that a learned potential proposed. That cell is fixed, and has 144 sites and 66 k-points. Any of the host's formula units that are gained or lost count at the bulk's energy. The clean boundary has the same cutoffs and k-points.", "method_of_the_resistance": "Landauer transmission at zero bias between two semi-infinite perfect crystals, from plane-wave PAW DFT in our DFT code, in r²SCAN, PBEsol and LAK (the meta-GGA of Lebeda, Aschebrock and Kümmel), all on one structure. The junction's potential comes from a slab of 349 atoms, with about 15 Å or more of each crystal, k-points that span 38 Å or more, a Gaussian smearing of 0.1 eV and no search for lower electronic states. Each crystal's potential comes from a bulk run of its own. The plane waves fade out smoothly around 540 eV in r²SCAN, 510 eV in PBEsol and 570 eV in LAK. The conductance per area, G, is averaged over the electrons' energies at 300 K, with the atoms at rest, and is summed over 42 inequivalent k-points in r²SCAN, on a fixed mesh of 10×8. With G₁ and G₂ the perfect crystals' ballistic conductances, the specific resistance is 1/G − (1/G₁ + 1/G₂)/2, a formula that takes the arriving electrons' directions to be randomised. 1 fΩ m² is 10⁻¹⁵ Ω m². The junction is one boundary of the periodic cell, cut midway to the next on each side, and not relaxed again. The program's second, refined self-consistent run was left out.", "structure_found_by": "The clean boundary is the lowest that r²SCAN relaxed after a search on learned potentials. Each of its repeats was given 4 guests. 4 independent searches, and one more from their best, made 10,188 trials on the learned NEP89 and PET-MAD-XS, many with annealing, that varied the guests' places and the host's atoms. The learned PET-MAD ranked the best, and another learned potential annealed the lowest again. r²SCAN relaxed 18 candidates, and this is the lowest that ended soundly, as the relaxation's mesh ranked them. No larger repeat was tried, and the search kept the boundary to a layer about 10 Å thick. The host could rebuild, so the added resistance includes any change of the host's own form, and the segregation energy any gain that the clean boundary's search had missed.", "tests": "For three lone O and C atoms at such boundaries in Ru and Cu, finer meshes at the boundary changed the segregation energy by at most 0.025 eV (2.5%). A finer sum over k-points, with 15 Å of each crystal in place of 11, changed the added resistance by at most 3% of itself. Thicker grains weren't tested with a guest. Without one, grains about 1.7 times as thick changed the resistance by 7% in MoSi2, by 4% in Cu and by under 2% in seven other conductors. On 15 ordered grain boundaries in 11 conductors, 25 Å of each crystal in the slab changed the resistance by at most 0.5%. As a second code, SIESTA with TBtrans repeated 21 of our smaller general boundaries and faults in PBEsol, on the same structures and by the same formula. Of those, 9 had guests, and all were drawn at random. Our DFT code's whole resistance differed from SIESTA's by a median 0.9%, and by at most 19%.", "lab_check": "We found no usable measurement of what a known amount of an impurity adds to a boundary's resistance. On elemental metals' clean boundaries this method missed its lab check, as in earlier studies, since real polycrystals resisted up to several times as much. These energies haven't been compared with measurements.", "geometry": {"chosen": "At random, from the boundaries with unlike planes on the two sides that fit a small periodic cell, are turned by over 15° and lie over 10° from a symmetric one. It stands for a general boundary, but isn't a draw from a real film's.", "lower grain": {"plane": "(-5 -3 4)", "along_x": "[1 -3 -1]"}, "upper grain": {"plane": "(-3 2 1)", "along_x": "[-1 -1 -1]"}, "disorientation_deg": 31, "that_smallest_equivalent_rotation's_axis_from_the_boundary's_normal_deg": 90, "largest_strain_of_either_grain_in_the_plane_percent": 0.4, "r²SCAN_lattice_constants_A": [6.001, 6.001, 4.8]}, "doubts": ["Some of these results are doubtful; see the notes after them."], "guests_per_nm2": 3.63, "segregation_energy_eV": {"r²SCAN": -0.35, "PBEsol": -0.27, "RPBE": -0.3}, "resistance": {"r²SCAN": {"specific_resistance_fOhm_m2": 1.27, "conductance_per_fOhm_m2": 0.4292, "perfect_crystal's_ballistic_conductance_per_fOhm_m2": {"lower grain": 0.962, "upper grain": 0.933}, "percent_of_channels_reflected": {"lower grain": 55.4, "upper grain": 54.0}, "percent_that_must_reflect_for_want_of_a_channel_at_the_same_wavevector_of_this_cell": {"lower grain": 7.0, "upper grain": 4.0}, "change_in_the_resistance_on_every_other_k_point_percent": -2.4}, "PBEsol": {"specific_resistance_fOhm_m2": 1.2, "conductance_per_fOhm_m2": 0.4499, "perfect_crystal's_ballistic_conductance_per_fOhm_m2": {"lower grain": 0.995, "upper grain": 0.964}, "percent_of_channels_reflected": {"lower grain": 54.8, "upper grain": 53.3}, "percent_that_must_reflect_for_want_of_a_channel_at_the_same_wavevector_of_this_cell": {"lower grain": 6.0, "upper grain": 3.0}, "change_in_the_resistance_on_every_other_k_point_percent": -1.8}, "LAK": {"specific_resistance_fOhm_m2": 1.31, "conductance_per_fOhm_m2": 0.4186, "perfect_crystal's_ballistic_conductance_per_fOhm_m2": {"lower grain": 0.944, "upper grain": 0.915}, "percent_of_channels_reflected": {"lower grain": 55.6, "upper grain": 54.3}, "percent_that_must_reflect_for_want_of_a_channel_at_the_same_wavevector_of_this_cell": {"lower grain": 7.0, "upper grain": 4.0}, "change_in_the_resistance_on_every_other_k_point_percent": -2.5}}, "its_range_across_methods_as_percent_of_their_mean": 8.8, "resistivity_that_one_such_boundary_across_a_line_every_10_nm_would_add_uOhm_cm": {"r²SCAN": 12.7, "PBEsol": 12.0, "LAK": 13.1}, "the_clean_boundary": {"r²SCAN_energy_J_m2": 0.49, "specific_resistance_fOhm_m2": {"r²SCAN": 0.999, "PBEsol": 0.932, "LAK": 1.03}}, "added_resistance": {"fOhm_m2": {"r²SCAN": 0.275, "PBEsol": 0.27, "LAK": 0.278}, "as_percent_of_the_clean": {"r²SCAN": 27.5, "PBEsol": 29.0, "LAK": 26.9}, "agreement": "Every method has the resistance rise.", "fOhm_m2_on_every_other_k_point": {"r²SCAN": 0.238, "PBEsol": 0.232, "LAK": 0.241}}, "the_boundary": {"about": "In r²SCAN, against the perfect crystal with as many atoms. An atom is disturbed if its dozen or so nearest neighbours lie, as a root mean square, over 0.24 Å from their places on either side, where one of the wrong element counts as missing. Those counts, the distances and the holes are of the host's atoms alone. A guest's neighbours reach to 1.25 times its shortest bond to another element, allowing for the atoms' sizes.", "guests": [{"height_over_the_boundary's_plane_A": 2.4, "neighbours_A": [["Al", 1.88], ["Al", 1.89], ["Al", 1.92], ["Al", 1.94]], "Voronoi_volume_A3": 10.6}, {"height_over_the_boundary's_plane_A": 0.5, "neighbours_A": [["Al", 1.87], ["Al", 1.88], ["Al", 1.91], ["Al", 1.93]], "Voronoi_volume_A3": 11.1}, {"height_over_the_boundary's_plane_A": 2.1, "neighbours_A": [["Al", 1.84], ["Al", 1.87], ["Al", 1.91], ["Al", 1.92]], "Voronoi_volume_A3": 10.3}, {"height_over_the_boundary's_plane_A": 1.0, "neighbours_A": [["Al", 1.82], ["Al", 1.84], ["Al", 1.87], ["Al", 1.92]], "Voronoi_volume_A3": 10.2}], "the_guest_in_the_bulk": {"sort": "an added atom", "neighbours_A": [["Al", 1.89], ["Al", 1.89], ["Al", 1.89], ["Al", 1.89]], "Voronoi_volume_A3": 10.2}, "with_the_guests": {"repeat's_area_A2": 110.3, "excess_volume_A3_per_A2": 0.31, "disturbed_atoms_per_nm2": 50.8, "thickness_of_their_layer_A": 8.8, "change_in_pairs_within_2.96_A_per_nm2": {"Al–Al": 17.2, "Al–Cu": -4.5, "Cu–Cu": 0.0}, "shortest_distances_A": {"Al–Al": {"here": 2.58, "in_the_bulk": 2.7}, "Al–Cu": {"here": 2.39, "in_the_bulk": 2.56}, "Cu–Cu": {"here": 2.36, "in_the_bulk": 2.4}}, "roomiest_hole's_distance_to_its_atoms_A": {"here": 2.2, "in_the_bulk": 1.85}}, "clean": {"repeat's_area_A2": 110.3, "excess_volume_A3_per_A2": 0.05, "disturbed_atoms_per_nm2": 42.6, "thickness_of_their_layer_A": 7.5, "change_in_pairs_within_2.96_A_per_nm2": {"Al–Al": 19.9, "Al–Cu": -2.7, "Cu–Cu": -0.9}, "shortest_distances_A": {"Al–Al": {"here": 2.62, "in_the_bulk": 2.7}, "Al–Cu": {"here": 2.34, "in_the_bulk": 2.56}, "Cu–Cu": {"here": 2.35, "in_the_bulk": 2.4}}, "roomiest_hole's_distance_to_its_atoms_A": {"here": 2.13, "in_the_bulk": 1.85}}}, "structure": {"repeat_in_the_plane_A": [[9.7691, 0.0, 0.0], [3.799, 11.289, 0.0]], "lower_crystal": {"fills_the_heights_below_A": 0.0, "vectors_A": [[-9.7691, 0.0, 0.0], [-3.799, -11.289, 0.0], [3.1029, 3.6834, 0.7826]], "atoms_A": [["Cu", 10.455, 4.427, 2.738], ["Cu", 9.874, 6.146, 4.306], ["Al", 7.407, 4.382, -0.218], ["Al", 11.671, 6.669, 2.565], ["Al", 10.498, 5.018, 0.249], ["Al", 8.58, 6.032, 2.099]]}, "atoms_between_A": [["Al", 6.165, 6.892, 0.206], ["Al", 10.505, 5.019, 0.238], ["Cu", 11.711, 10.308, 0.373], ["Cu", 4.934, 4.654, 0.389], ["Al", 10.497, 8.083, 0.543], ["Al", 6.172, 9.96, 0.551], ["Al", 9.237, 10.595, 1.006], ["Al", 3.808, 8.693, 1.015], ["Cu", 8.042, 8.375, 1.174], ["Cu", 1.277, 2.707, 1.185], ["Al", 5.442, 2.332, 1.294], ["Al", 9.802, 0.466, 1.333], ["Al", 8.579, 2.961, 1.743], ["Al", 3.112, 1.099, 1.875], ["Cu", 7.321, 0.736, 1.927], ["Cu", 4.352, 6.384, 1.954], ["Al", 8.569, 6.052, 2.068], ["Al", 3.157, 4.144, 2.163], ["Al", 11.672, 6.687, 2.518], ["Al", 6.231, 4.79, 2.584], ["Cu", 10.468, 4.445, 2.721], ["Cu", 7.439, 10.087, 2.786], ["Al", 6.213, 7.867, 2.84], ["Al", 11.683, 9.714, 2.886], ["Al", 4.986, 10.376, 3.36], ["Al", 9.311, 8.485, 3.401], ["Cu", 6.734, 2.487, 3.463], ["Cu", 3.783, 8.133, 3.509], ["Al", 5.531, 0.219, 3.687], ["Al", 1.23, 2.179, 3.705], ["Al", 8.684, 0.866, 4.022], ["Al", 4.269, 2.733, 4.14], ["Cu", 9.832, 6.172, 4.222], ["Al", 8.65, 3.857, 4.371], ["Cu", 2.966, 0.511, 4.407], ["Al", 4.365, 5.826, 4.447], ["Al", 7.344, 6.469, 4.812], ["Al", 1.852, 4.608, 5.065], ["Cu", 6.247, 4.293, 5.099], ["Cu", 13.061, 9.884, 5.133], ["Al", 11.696, 7.572, 5.135], ["Al", 7.502, 9.509, 5.297], ["Al", 5.219, 8.161, 5.62], ["Al", 10.56, 10.026, 5.67], ["Al", 6.67, 2.027, 5.88], ["Cu", 9.28, 7.818, 5.911], ["Cu", 2.412, 2.356, 6.042], ["Al", 1.259, 0.063, 6.344], ["Al", 4.316, 0.674, 6.388], ["Cu", 8.558, 0.493, 6.461], ["Al", 4.253, 3.943, 6.498], ["Al", 9.748, 2.656, 6.556], ["Al", 9.185, 5.396, 6.567], ["Cu", 3.075, 6.142, 6.877], ["Al", 3.211, 8.657, 7.205], ["Al", 7.386, 7.611, 7.464], ["Cu", 6.396, 0.257, 7.522], ["Cu", 8.706, 9.642, 7.592], ["Al", 6.67, 4.352, 7.672], ["Al", 1.635, 4.367, 7.946], ["Al", 10.688, 7.166, 7.947], ["Al", 5.097, 6.664, 8.198], ["N", 5.468, 11.273, 8.208], ["Cu", 5.168, 2.199, 8.22], ["Al", 7.829, 1.922, 8.489], ["Al", 2.593, 1.651, 8.51], ["Cu", 8.94, 4.116, 8.658], ["N", 12.856, 9.545, 8.785], ["Cu", 4.256, 4.332, 8.854], ["Al", 11.012, 9.773, 8.952], ["Al", 6.619, 10.03, 9.03], ["Al", 4.019, 11.017, 9.361], ["Cu", 7.507, 6.002, 9.487], ["Cu", 2.721, 6.002, 9.575], ["Al", 5.054, 0.093, 9.586], ["N", 8.805, 1.063, 9.831], ["Al", 8.78, 8.223, 9.848], ["Al", 3.802, 8.278, 10.035], ["N", 1.929, 2.24, 10.183], ["Cu", 6.29, 7.93, 10.338], ["Al", 9.99, 5.595, 10.343], ["Al", 9.861, 2.524, 10.456], ["Cu", 11.135, 7.778, 10.524], ["Al", 5.342, 2.748, 10.672], ["Al", 5.152, 5.7, 10.706], ["Al", 2.756, 3.808, 10.931], ["Al", 7.652, 3.987, 11.077], ["Cu", 10.131, 9.87, 11.272], ["Cu", 5.243, 9.894, 11.31], ["Al", 7.66, 0.757, 11.339], ["Al", 2.622, 0.858, 11.361], ["Al", 7.654, 9.576, 11.951], ["Cu", 5.156, 0.539, 12.023], ["Al", 7.602, 6.509, 12.126], ["Al", 2.738, 6.478, 12.153], ["Al", 12.486, 9.55, 12.171], ["Cu", 0.276, 0.416, 12.282], ["Al", 5.128, 7.757, 12.704], ["Al", 9.961, 7.722, 12.708], ["Cu", 8.851, 2.439, 12.822], ["Cu", 3.945, 2.424, 12.824], ["Al", 10.044, 4.645, 12.868], ["Al", 5.191, 4.567, 13.062], ["Cu", 2.702, 4.344, 13.524], ["Al", 6.421, 2.122, 13.561], ["Cu", 7.636, 4.363, 13.632], ["Al", 1.492, 2.137, 13.647], ["Al", 10.169, 10.362, 13.77], ["Al", 5.389, 10.325, 13.851], ["Al", 3.908, 0.327, 14.269], ["Al", 8.722, 0.29, 14.342], ["Cu", 11.286, 6.269, 14.363], ["Cu", 6.416, 6.287, 14.393], ["Al", 7.673, 8.513, 14.472], ["Al", 12.566, 8.464, 14.557], ["Al", 8.855, 6.021, 15.085], ["Al", 3.959, 5.967, 15.116], ["Cu", 10.106, 8.229, 15.173], ["Cu", 5.238, 8.194, 15.21], ["Al", 3.995, 2.931, 15.322], ["Al", 8.873, 2.925, 15.352]], "upper_crystal": {"fills_the_heights_above_A": 15.59, "vectors_A": [[-4.8846, 0.0, 0.0], [1.0856, -11.289, 0.0], [-2.3837, 3.8727, 1.57]], "atoms_A": [["Cu", 11.314, 6.28, 14.414], ["Cu", 10.125, 8.219, 15.197], ["Al", 8.892, 2.927, 15.341], ["Al", 10.047, 7.699, 12.7], ["Al", 10.065, 4.634, 12.915], ["Al", 8.873, 5.992, 15.125]]}}, "notes_on_the_results": {"doubts": ["The host has changed its form, which the added resistance includes. With the guests taken out again, r²SCAN relaxes it to 0.47 eV a repeat above the clean form, where it has 0.976 fΩ m² against the clean form's 0.999."]}, "run_times": ["search for the boundary's low forms, on the learned potentials NEP89, PET-MAD-XS and PET-MAD, 5 runs: 5,680 to 5,735 s each on 32 vCPUs (AMD EPYC).", "anneals by molecular dynamics, and relaxations with a learned potential, and not DFT (242 atoms): 579 s on one shared H100.", "r²SCAN relaxation of a form of the boundary, in our DFT code, 18 runs (242 atoms): 152 to 794 s each on 16 vCPUs (AMD EPYC, AMD EPYC 9755, Intel Xeon, Intel Xeon 6975P-C, Intel Xeon Platinum 8488C).", "r²SCAN single points of the grains' perfect crystals, in our DFT code (6 atoms): 6 s on one H200.", "r²SCAN relaxation of the clean boundary, in our DFT code (234 atoms): 15 s on one H200.", "relaxations of the guest in the perfect crystal's holes, on the learned potential PET-MAD (145 atoms): 270 s on 32 vCPUs (AMD EPYC).", "r²SCAN relaxation of the guest in the perfect crystal, in our DFT code, 2 runs (145 atoms): 10 to 13 s each on one H100.", "r²SCAN single point of the perfect supercell, in our DFT code, 2 runs (144 atoms): 9 to 60 s each on one H200.", "r²SCAN single point of the guest in the perfect crystal, in our DFT code (145 atoms): 60 s on one H100.", "PBEsol relaxation of the bulk, in our DFT code (6 atoms): 36 s on 16 vCPUs (AMD EPYC).", "PBEsol single point of the guest in the perfect crystal, in our DFT code (145 atoms): 34 s on one H100.", "PBEsol single point of the perfect supercell, in our DFT code (144 atoms): 23 s on one H200.", "RPBE relaxation of the bulk, in our DFT code (6 atoms): 35 s on 16 vCPUs (AMD EPYC).", "RPBE single point of the guest in the perfect crystal, in our DFT code (145 atoms): 37 s on one H100.", "RPBE single point of the perfect supercell, in our DFT code (144 atoms): 26 s on one H200.", "r²SCAN single point of the bicrystal with its guests, in our DFT code (242 atoms): 55 s on one H100.", "r²SCAN single points of the grains' perfect crystals, in our DFT code (6 atoms): 16 s on one H100.", "PBEsol single point of the bicrystal with its guests, in our DFT code (242 atoms): 36 s on one H100.", "PBEsol single points of the grains' perfect crystals, in our DFT code (6 atoms): 13 s on one H100.", "RPBE single point of the bicrystal with its guests, in our DFT code (242 atoms): 30 s on one H100.", "RPBE single points of the grains' perfect crystals, in our DFT code (6 atoms): 15 s on one H100.", "r²SCAN single point of the bicrystal, in our DFT code (234 atoms): 45 s on one H100.", "PBEsol single point of the bicrystal, in our DFT code (234 atoms): 30 s on one H100.", "RPBE single point of the bicrystal, in our DFT code (234 atoms): 33 s on one H100.", "r²SCAN transmission in our DFT code, 3 runs (345 to 349 atoms): 157 to 168 s each on one H100.", "PBEsol transmission in our DFT code, 2 runs (345 to 349 atoms): 129 to 131 s each on one H100.", "LAK transmission in our DFT code, 2 runs (345 to 349 atoms): 161 to 168 s each on one H100.", "r²SCAN relaxation of the boundary with its guests taken out again, in our DFT code (234 atoms): 21 s on one H100."]}